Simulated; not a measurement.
{"material": "amorphous H₄₈Si₃₀C₁₇N₅ at 2.214 g/cm³", "nominal_atomic_percent": {"C": 17.0, "H": 48.0, "N": 5.0, "Si": 30.0}, "how_its_cells_were_made": "Learned potentials (NEPs) cooled 6 melts of about 152 atoms (starting temperature 3200 to 3700 K) at 7.2 to 33 K/ps, at the stated density. Of several coolings of each, the amorphous one of lowest energy was annealed by the learned potential PET-MAD. The amorphous ones were 6 from the NEP fitted to PBEsol. VASP, in r²SCAN+rVV10 without spin, then relaxed each glass's atoms at 0 K. Springs hindered gas molecules from forming while it was hot. The density is an input. So fast a quench leaves far more dangling bonds than a real film has, and the composition may really crystallise or unmix.", "remarks": ["Some of these results are doubtful; see the notes after them."], "cell": "Number 3 of 6. One cell's values scatter about the glass's.", "atoms_in_the_cell": {"C": 26, "H": 72, "N": 8, "Si": 45}, "structure": {"method": "A learned potential's quench, last relaxed in r²SCAN+rVV10 by our DFT code.", "cubic_cell_side_angstrom": 10.971, "positions_angstrom": {"C": [[9.05, 1.38, 7.01], [9.14, 5.53, 5.7], [7.88, 9.44, 2.13], [3.1, 4.89, 3.35], [9.68, 7.12, 2.57], [6.25, 5.14, 4.51], [8.78, 1.22, 1.81], [10.48, 9.96, 7.85], [1.54, 7.47, 3.6], [6.7, 3.33, 7.17], [9.27, 3.13, 10.63], [10.49, 0.08, 10.67], [8.34, 4.28, 2.25], [4.29, 7.49, 5.15], [3.66, 5.3, 9.42], [6.79, 6.69, 1.7], [9.06, 2.64, 4.64], [0.52, 0.5, 5.4], [9.27, 3.64, 9.15], [0.73, 1.63, 8.36], [1.93, 8.91, 6.46], [6.76, 4.75, 10.26], [3.47, 6.9, 0.97], [7.47, 7.89, 4.55], [0.22, 3.48, 6.48], [10.91, 10.0, 2.67]], "H": [[5.17, 2.64, 5.13], [4.1, 10.52, 6.04], [2.98, 3.07, 8.6], [0.34, 1.65, 3.05], [7.15, 7.46, 8.31], [6.78, 2.31, 3.24], [4.96, 10.93, 9.87], [7.85, 10.49, 10.78], [1.7, 4.93, 1.06], [6.31, 9.62, 8.9], [8.13, 9.3, 1.08], [6.25, 1.37, 9.08], [4.29, 2.01, 7.71], [3.33, 4.01, 5.93], [5.0, 2.94, 9.6], [2.78, 1.26, 10.12], [2.21, 2.55, 4.51], [4.88, 6.55, 2.99], [2.11, 2.72, 2.13], [5.75, 9.93, 5.14], [8.88, 8.41, 9.33], [9.82, 6.32, 5.39], [3.04, 6.93, 7.45], [2.4, 9.39, 1.81], [1.8, 7.21, 9.73], [4.21, 2.32, 3.19], [4.36, 7.34, 6.23], [0.37, 5.11, 10.38], [1.72, 10.21, 9.33], [8.17, 10.8, 9.1], [5.56, 8.53, 6.9], [6.87, 1.42, 5.31], [1.76, 0.17, 1.04], [4.41, 3.18, 1.28], [0.25, 7.78, 9.28], [5.72, 4.21, 2.13], [3.01, 9.71, 10.59], [7.21, 1.59, 10.39], [2.76, 4.74, 9.7], [1.75, 8.09, 7.16], [10.15, 6.07, 8.42], [6.72, 2.73, 1.05], [9.97, 3.78, 0.22], [0.32, 2.21, 1.1], [4.0, 9.43, 8.22], [5.48, 8.75, 3.16], [0.56, 6.99, 0.55], [5.58, 10.94, 3.07], [10.79, 4.99, 1.31], [9.75, 7.45, 7.33], [10.38, 7.81, 5.72], [1.49, 3.22, 10.53], [0.54, 6.12, 7.1], [7.34, 7.76, 10.29], [0.91, 4.48, 8.73], [3.88, 8.35, 3.03], [2.37, 0.4, 3.26], [4.01, 8.03, 9.47], [5.12, 6.14, 7.64], [3.97, 0.49, 1.01], [6.81, 6.47, 6.72], [2.67, 0.34, 7.7], [5.52, 7.04, 10.53], [2.89, 9.71, 4.24], [2.68, 2.05, 6.38], [1.74, 5.6, 5.48], [7.87, 5.64, 8.04], [6.0, 0.61, 6.91], [9.78, 8.62, 0.3], [9.22, 5.52, 6.79], [9.57, 10.48, 10.55], [1.07, 8.96, 0.26]], "N": [[10.28, 8.69, 5.19], [9.15, 6.14, 10.8], [4.12, 3.99, 0.74], [0.05, 4.73, 3.76], [5.24, 9.22, 0.93], [8.78, 10.74, 4.48], [7.93, 9.57, 6.86], [4.09, 4.66, 6.12]], "Si": [[0.92, 0.4, 3.58], [2.72, 8.01, 2.22], [5.74, 1.78, 7.78], [2.03, 2.37, 9.46], [10.08, 8.29, 8.49], [2.68, 8.37, 4.84], [3.1, 5.15, 1.5], [5.71, 8.56, 4.59], [7.57, 4.31, 8.58], [3.23, 10.07, 7.15], [6.72, 5.08, 2.71], [6.22, 10.25, 1.93], [8.23, 2.58, 3.0], [7.43, 6.24, 5.41], [7.74, 3.71, 0.54], [5.61, 3.91, 5.75], [10.87, 8.29, 3.43], [9.12, 10.63, 2.76], [3.67, 5.59, 7.58], [9.7, 1.02, 5.3], [4.5, 5.86, 4.25], [7.79, 2.29, 6.04], [7.38, 0.71, 0.58], [6.71, 8.75, 7.78], [10.14, 4.06, 5.11], [10.09, 5.25, 9.62], [8.49, 9.24, 5.28], [9.94, 5.23, 2.49], [1.22, 1.87, 6.54], [4.25, 10.35, 0.06], [10.2, 2.62, 7.88], [1.53, 5.62, 4.01], [0.63, 10.2, 0.92], [10.05, 1.66, 0.52], [0.37, 9.83, 6.25], [7.42, 6.41, 10.89], [0.46, 10.94, 9.07], [2.93, 3.04, 3.32], [10.1, 7.26, 0.74], [4.94, 4.27, 10.24], [1.28, 4.84, 7.32], [5.25, 7.49, 0.97], [7.92, 7.73, 2.74], [8.81, 10.75, 7.79], [3.21, 6.96, 10.08]]}}, "density": {"method": "It's an input.", "g_per_cm3": 2.21}, "pressure": {"method": "The static pressure at that density, in r²SCAN+rVV10 by our DFT code.", "known_error": "It was within 1.5 GPa of VASP's in 19 films. It depends on the quench, and isn't a prediction of a deposited film's stress.", "gpa": 7.0}, "thermal_conductivity": {"method": "Calculated by the harmonic theory of Allen and Feldman, in r²SCAN+rVV10 without spin, by our plane-wave PAW DFT code. That relaxed the cell's atoms again at its volume, to 0.003 eV/Å, and found its force constants by perturbation theory, at 500 eV and the k-point (¼, ¼, ¼). They were interpolated to 4×4×4 wavevectors, with the long-ranged forces of the Born charges. A mode's diffusivity sums its couplings to the others by the heat flux, and we gave that sum's delta function a Gaussian's standard deviation of 1.7 meV, which is four spacings of the lower half of the modes. The modes have Bose–Einstein statistics, and the structure is frozen at every temperature. Anharmonicity, the long free paths of sound waves, any electrons' heat and a film's interfaces are left out.", "known_error": "It failed its check, and can read far too low. For 17 films of silicon nitride, silicon and carbon at room temperature, it gave a median 0.7 of the measured value, and 0.4 to 1.0 for eight in ten. It told them apart no better than one constant does. Hydrogenated silicon came out at a third of the measured value, and a bulk diamond-like carbon at under a tenth. Three carbon films read 0.8 to 1.5 at room temperature, and 0.4 to 0.9 at 100 K.", "cautions": ["Some of these results are doubtful; see the notes after them."], "at_300_k_w_per_m_k": 0.852, "along_x_y_and_z_at_300_k_w_per_m_k": [0.8, 0.838, 0.92], "by_temperature_w_per_m_k": {"100 K": 0.36, "150 K": 0.533, "200 K": 0.664, "250 K": 0.769, "300 K": 0.852, "400 K": 0.973, "500 K": 1.05, "600 K": 1.1}, "notes_on_the_results": {"cautions": ["In this cell, halving or doubling the Gaussian changes the value at 100 K by 11%."]}}, "dielectric_response": {"method": "Perturbation theory in r²SCAN+rVV10 by our DFT code, on a shifted 2×2×2 mesh, with the ions' part from the harmonic modes at Γ. One soft mode can dominate that part in a cell.", "known_error": "These weren't checked against measurements, and defect levels in a quenched cell's gap can inflate them. In 16 cells the electronic constant was a median 7% above that of a method in VASP, and the static one 11%.", "electronic_dielectric_constant": 4.9, "static_dielectric_constant": 7.77, "mean_born_charges_e": {"C": -2.21, "H": -0.4, "N": -2.52, "Si": 2.37}}, "notes_on_the_results": {"remarks": ["The cells together hold free molecules, which a real film might lose: 1 H4Si."]}, "run_times": ["r²SCAN+rVV10 relaxation, perturbation theory with a field and Allen–Feldman sums in our DFT code (151 atoms): 919 s on 16 vCPUs (AMD EPYC)."]}